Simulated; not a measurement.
{"formula": "TaNi3", "space_group": "Pmmn", "property": "surface energy and work function", "of": {"face": "(0 0 1)", "termination": "2 Ni, with Ni at 0.72 Å beneath it as cut"}, "method": {"name": "r²SCAN on a slab", "program": "dft", "known_error": "In our r²SCAN tests, work functions were 0.2 eV too low on average and up to 0.7 (37 faces of 16 crystals), and five elements' mean surface energies within 21% of measurement; compounds' are untested."}, "notes": ["The slab has no spin, so any moment that Ni would take up at the face is left out.", "The surface stress is rough: in our test on one face of a metal, it went from 0.8 to 1.9 N/m with the mesh and the thickness.", "The cut breaks 37.6 Ni–Ni (2.49 to 2.54 Å) and 18.8 Ta–Ni (2.61 Å) bonds per nm², for the two new faces together.", "The slab is bare and stoichiometric. A learned potential (PET-OMat) chose its cut and starting positions, from which r²SCAN relaxed it. A reconstruction may have been missed, and no other thickness was tried.", "The values leave out spin–orbit coupling."], "values": {"surface_energy_J_per_m2": 2.43, "work_function_eV": 4.86, "tensile_surface_stress_averaged_over_directions_N_per_m": 2.5, "outer_atoms_move_out_from_slab_middle_A": {"Ni": -0.07}}, "structure": {"origin_choice": 2, "cell": {"a": 4.206, "b": 5.06, "c": 4.506}, "sites": [["Ta", "2a", 0.25, 0.25, 0.1506], ["Ni", "2b", 0.25, 0.75, 0.1817], ["Ni", "4e", 0.25, 0.0006, 0.6582]], "relaxed_in": "r²SCAN", "starting_structure": "a measured one from the Crystallography Open Database", "slab": {"atoms": 24, "thickness_A": 13.5, "surface_cell": {"a": 4.21, "b": 5.06, "gamma": 90.0}}}, "ground_state": {"method": "r²SCAN", "program": "dft", "energy_above_hull_meV_per_atom": 0, "magnetic_order": "none"}, "run_times": {"this_property": ["The learned potential PET-OMat, first guess at the structure, which DFT may not use (8 atoms): 10 s on 4 vCPUs (AMD EPYC).", "The learned potential PET-OMat, screening and relaxations of candidate slabs, 3 runs (at most 112 atoms): from 23 s (1 face) to 1.7 min (12 faces) on 16 vCPUs (AMD EPYC), summing to 2.8 min.", "r²SCAN relaxation in a fixed cell, 4 runs (cell with vacuum): from 24 s (24 atoms, 72 k-points, 5 steps) to 77 s (48 atoms, 36 k-points, 5 steps) on 16 vCPUs (AMD EPYC), summing to 2.9 min.", "r²SCAN single point, 8 runs: from 11 s (8 atoms, 2,145 k-points) to 79 s (48 atoms, 78 k-points, cell with vacuum) on 16 vCPUs (AMD EPYC), summing to 4.2 min.", "Together these used 2.7 vCPU-hours.", "These runs were for 4 cuts of its faces together."]}}